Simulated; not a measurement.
{"material": "GaN with Be on 25% of the cation sites and Zr on 25% of the cation sites, stress-free", "series": ["GaN with 12 X on cation sites and 12 Zr on cation sites, in a cell of 48 formula units, stress-free: the element X changes", "GaN with 12 Be on cation sites and 12 X on cation sites, in a cell of 48 formula units, stress-free: the element X changes", "GaN with n Be on cation sites and n Zr on cation sites, in a cell of 48 formula units, stress-free: the number n changes"], "method": "Plane-wave PAW DFT in our DFT code, with static nuclei, in a neutral periodic cell of 48 formula units, Ga24Be12Zr12N48. Structures were searched with the learned potential PET-MAD, which also proposed the steps, and relaxed on r²SCAN+rVV10's forces at the k-point (¼, ¼, ¼). Values in r²SCAN, PBEsol and LDA are each relaxed again in that functional, on its own lattice, and HSE06's are single points on the r²SCAN+rVV10 structures. Energies, gaps and charges are taken on four k-points that include Γ, after a search for lower electronic states, which also tries spin in the main method, and in the others if the gap is narrow. A gap is between the last filled and the first empty level there, a defect's included. The smooth cutoff is centred at 570 eV, or 510 eV in HSE06. The cell's size and c/a are free, and it keeps its hexagonal shape. The cations are in one fixed quasi-random arrangement. Coordinations are Hoppe's effective ones, with their weighted bond lengths. The dopants' and vacancies' sites aren't searched again in the reversed state, so it can differ in energy. Uniform reversal is a climbing elastic band on which the columns of atoms along c are held in step. The atoms are otherwise free. A barrier is its top over the starting state. That top wasn't tested for a second unstable direction, so a lower way may lie beside it. The polarisation is half the charge that a reversal moves along c, by Berry phases. Those phases, and the images' and the reversed state's energies, are at (¼, ¼, ¼). The steepest slope is the field along c at which the band's own path would run downhill throughout. Nothing is relaxed in a field, so it only estimates the intrinsic coercive field. Real films switch by nuclei and moving walls, at lower fields. The free path holds no atoms, and its barrier depends on the cell's size. It was searched with PET-MAD, on which its way between the saddles rests. The other methods have only the saddle that is highest in the main one.", "known_errors": ["The checks against measurements give mean differences, for r²SCAN+rVV10 unless another method is named. Our marks were set beforehand. A value's is in brackets, and changes between compositions or stresses have to be within 50% of their size, with 80% going the right way.", "The polarisation, against the remanent one of AlScN, AlBN, AlYN, AlGdN, GaScN and ZnMgO films: 7% off on 15 values (mark 10%); the changes are 37% off; 6 of 6 go the right way. This met our marks.", "The steepest slope of a uniform reversal's energy against its polarisation, in stress-free cells, against alloy films' coercive fields: 4.0 times as large on 9 values (mark 50%). This missed our marks. In clamped AlScN it's 6 times. Films switch by nuclei and moving walls.", "That slope's relative changes, against those of coercive fields: the changes are 39% off; 12 of 14 go the right way. This met our marks.", "Barriers have no measured values. Other dopants weren't checked, nor the effects of vacancies.", "VASP's r²SCAN+rVV10 differs by 1% on 6 barriers (of 228 meV per formula unit on average).", "In undoped crystals, on 24 barriers (of 409 meV per formula unit on average), the differences from the RPA are 3% for r²SCAN+rVV10, 4% for r²SCAN, 8% for PBEsol, 4% for LDA and 2% for HSE06.", "The free path is searched twice, the second time harder, and the lower sound one is kept. ", "Our DFT code warns that the Berry phases' mesh is coarse, but 2×2×4 k-points changed 7 polarisations by 0.2% at most.", "Another quasi-random arrangement of the dopants changed 12 uniform barriers by 4% on average, and 19 meV per formula unit at most."], "starting_state": {"r²SCAN+rVV10": {"a_A": 3.232, "c_A": 5.006, "c_over_a": 1.549, "mean_u": 0.3972, "least_and_most_buckling_of_a_column_A": [0.03, 0.77], "volume_per_cation_site_A3": 22.64, "by_element": {"Ga": {"coordination": 3.9, "bond_A": 1.948, "bader_charge_e": 1.63}, "Be": {"coordination": 3.5, "bond_A": 1.772, "bader_charge_e": 1.73}, "Zr": {"coordination": 4.2, "bond_A": 2.087, "bader_charge_e": 2.31}, "N": {"coordination": 3.6, "bond_A": 1.921, "bader_charge_e": -1.82}}}, "gap_eV": {"r²SCAN+rVV10": 2.43, "HSE06": 3.18}}, "uniform_reversal": {"by the layered hexagonal structure": {"motion": "Each buckled layer flattens, and buckles the other way.", "barrier_meV_per_formula_unit": {"r²SCAN+rVV10": 219.5, "r²SCAN": 221.6, "PBEsol": 201.7, "LDA": 209.5, "HSE06": 216.1}, "polarisation_uC_per_cm2": {"r²SCAN+rVV10": 107.4, "r²SCAN": 107.5, "PBEsol": 106.4, "LDA": 107.6}, "steepest_slope_as_a_field_there_and_back_MV_per_cm": {"r²SCAN+rVV10": [23.6, 20.2], "r²SCAN": [23.5, 20.2], "PBEsol": [22.0, 18.8], "LDA": [23.5, 19.9]}, "reversed_state's_energy_meV_per_formula_unit": {"r²SCAN+rVV10": 17.7, "r²SCAN": 17.7, "PBEsol": 16.7, "LDA": 17.2}, "r²SCAN+rVV10": {"anions'_mean_travel_against_the_cations_A": 1.038, "effective_charge_of_an_anion_over_that_travel_e": -2.92, "images": {"charge_switched_uC_per_cm2": [0.0, 4.0, 12.4, 26.8, 46.9, 73.5, 105.5, 132.9, 159.7, 183.0, 200.5, 210.5, 214.7], "energy_meV_per_formula_unit": [0.0, 6.8, 31.5, 78.6, 140.8, 196.9, 219.2, 203.5, 157.8, 97.5, 48.6, 23.8, 17.7], "largest_force_left_eV_per_A": 0.05}}, "top": {"r²SCAN+rVV10": {"a_A": 3.319, "c_A": 4.722, "c_over_a": 1.423, "mean_u": 0.4997, "least_and_most_buckling_of_a_column_A": [-0.23, 0.05], "volume_per_cation_site_A3": 22.52, "by_element": {"Ga": {"coordination": 3.6, "bond_A": 1.952, "bader_charge_e": 1.66}, "Be": {"coordination": 3.0, "bond_A": 1.74, "bader_charge_e": 1.73}, "Zr": {"coordination": 4.3, "bond_A": 2.096, "bader_charge_e": 2.31}, "N": {"coordination": 3.2, "bond_A": 1.909, "bader_charge_e": -1.84}}}, "gap_eV": {"r²SCAN+rVV10": 1.24, "HSE06": 1.96}}}}, "lowest_free_path_found": {"search": "PET-MAD relaxed 10 paths, towards 1 reversed state. The one that was kept, by its r²SCAN+rVV10 top, began as the route by the layered hexagonal structure, taken by single columns. It has 15 high summits in PET-MAD, of which r²SCAN+rVV10 refined 1.", "barrier_meV_per_formula_unit": {"r²SCAN+rVV10": 63.9, "r²SCAN": 60.3, "PBEsol": 61.7, "LDA": 64.8, "HSE06": 59.1}, "r²SCAN+rVV10": {"barrier_eV_per_cell": 3.07, "barrier_over_the_lowest_uniform_one": 0.29, "columns_at_the_top": {"under a fifth of the way": 12, "on their way": 1, "over four fifths of the way": 11}}, "top": {"r²SCAN+rVV10": {"a_A": 3.241, "c_A": 5.052, "c_over_a": 1.559, "mean_u": 0.4942, "least_and_most_buckling_of_a_column_A": [-0.85, 0.69], "volume_per_cation_site_A3": 22.98, "by_element": {"Ga": {"coordination": 3.9, "bond_A": 1.946, "bader_charge_e": 1.63}, "Be": {"coordination": 3.3, "bond_A": 1.753, "bader_charge_e": 1.73}, "Zr": {"coordination": 4.1, "bond_A": 2.085, "bader_charge_e": 2.31}, "N": {"coordination": 3.5, "bond_A": 1.915, "bader_charge_e": -1.83}}}, "gap_eV": {"r²SCAN+rVV10": 1.67, "HSE06": 2.41}}}, "changes": {"from": "GaN, stress-free", "the barrier to uniform reversal by the layered hexagonal structure, in meV per formula unit": {"r²SCAN+rVV10": -270.7, "r²SCAN": -273.8, "PBEsol": -266.4, "LDA": -277.5, "HSE06": -273.6, "methods_agree_on_the_sign": "yes"}, "the barrier on the lowest free path found, in meV per formula unit": {"r²SCAN+rVV10": -62.3, "r²SCAN": -59.7, "PBEsol": -56.8, "LDA": -61.8, "HSE06": -57.3, "methods_agree_on_the_sign": "yes"}, "the polarisation that reverses by the layered hexagonal structure, in μC/cm²": {"r²SCAN+rVV10": -26.8, "r²SCAN": -26.0, "PBEsol": -27.3, "LDA": -29.0, "methods_agree_on_the_sign": "yes"}}, "r²SCAN+rVV10_structure_at_the_top_by_the_layered_hexagonal_structure": {"cell_A": [[9.956, 0.0, 0.0], [0.0, 11.496, 0.0], [0.0, 0.0, 9.444]], "fractional_positions": {"Ga": "0.0036 0.0043 0.9887; 0.1641 0.2525 0.9899; 0.0081 0.0053 0.4617; 0.1647 0.2431 0.4650; 0.0141 0.1697 0.7265; 0.1805 0.4074 0.7332; 0.0108 0.6715 0.2251; 0.0004 0.4945 0.4826; 0.9988 0.6567 0.7212; 0.3146 0.1512 0.2321; 0.4826 0.4092 0.2100; 0.4915 0.2407 0.4763; 0.4802 0.9259 0.2003; 0.4891 0.9497 0.7526; 0.8323 0.2357 0.9622; 0.6611 0.9986 0.4810; 0.8359 0.2427 0.4913; 0.6548 0.1755 0.7220; 0.8277 0.4117 0.7300; 0.6621 0.4946 0.9679; 0.8457 0.9194 0.2237; 0.6659 0.4885 0.4855; 0.8365 0.7492 0.4750; 0.6699 0.6525 0.7242", "Be": "0.0123 0.1631 0.2249; 0.1712 0.4031 0.2267; 0.1690 0.9267 0.2238; 0.1698 0.9662 0.7184; 0.2896 0.0335 0.9114; 0.3286 0.0192 0.5295; 0.3292 0.1794 0.7169; 0.4965 0.4140 0.7378; 0.3420 0.4959 0.9366; 0.3370 0.6449 0.7302; 0.6778 0.9937 0.9726; 0.8365 0.7567 0.9739", "Zr": "0.0129 0.5019 0.9724; 0.1666 0.7660 0.9438; 0.1678 0.7663 0.5014; 0.4859 0.2436 0.9669; 0.5079 0.7517 0.9529; 0.3211 0.6566 0.2114; 0.3349 0.4881 0.4877; 0.5000 0.7643 0.4939; 0.6690 0.1534 0.2248; 0.8454 0.4018 0.2280; 0.6761 0.6634 0.2214; 0.8379 0.9200 0.7348", "N": "0.0152 0.0068 0.2230; 0.1512 0.2537 0.2264; 0.9995 0.1663 0.4960; 0.1551 0.4075 0.4975; 0.0079 0.0040 0.7239; 0.1833 0.2459 0.7253; 0.0015 0.1690 0.9533; 0.1922 0.4195 0.9575; 0.0228 0.4999 0.2134; 0.1621 0.7722 0.2198; 0.9987 0.6595 0.4755; 0.1775 0.9385 0.5131; 0.9959 0.4910 0.7349; 0.1833 0.7176 0.7220; 0.9840 0.6822 0.9689; 0.1709 0.9369 0.9283; 0.3130 0.9886 0.2126; 0.4892 0.2417 0.2127; 0.3298 0.1592 0.4602; 0.5101 0.4028 0.4612; 0.3263 0.0310 0.7270; 0.4880 0.2600 0.7339; 0.3164 0.1574 0.9866; 0.4882 0.4283 0.9851; 0.3130 0.4797 0.2497; 0.4998 0.7552 0.2160; 0.3340 0.6678 0.4547; 0.4819 0.9354 0.4939; 0.3525 0.4997 0.7235; 0.4924 0.7321 0.7255; 0.3305 0.6518 0.9870; 0.5266 0.9251 0.9579; 0.6621 0.9784 0.2419; 0.8580 0.2279 0.2262; 0.6655 0.1678 0.4658; 0.8351 0.4117 0.4678; 0.6618 0.0124 0.7094; 0.8281 0.2487 0.7245; 0.6712 0.1461 0.9831; 0.8295 0.4059 0.9855; 0.6594 0.4853 0.2220; 0.8492 0.7536 0.2408; 0.6711 0.6574 0.4658; 0.8373 0.9172 0.4757; 0.6563 0.4872 0.7289; 0.8321 0.7370 0.7065; 0.6904 0.6660 0.9818; 0.8293 0.9111 0.9712"}}, "run_times": ["one route's r²SCAN+rVV10 relaxations and elastic bands in our DFT code, with starts and steps from PET-MAD (96 atoms): 909 s on 8 vCPUs (AMD EPYC 9755).", "a search for paths with PET-MAD, and its r²SCAN+rVV10 saddles in our DFT code, 2 runs (96 atoms): 2,222 to 4,922 s each on 16 vCPUs (Intel Xeon 6975P-C).", "r²SCAN+rVV10 single points in our DFT code, with a search for lower electronic states and Bader charges (96 atoms): 1,089 s on 8 vCPUs (AMD EPYC 9755).", "the phases, bands and saddle relaxed again in r²SCAN, in our DFT code, with steps from PET-MAD (96 atoms): 1,136 s on 8 vCPUs (AMD EPYC 9755).", "r²SCAN single points in our DFT code, with a search for lower electronic states (96 atoms): 431 s on 8 vCPUs (AMD EPYC 9755).", "the phases, bands and saddle relaxed again in PBEsol, in our DFT code, with steps from PET-MAD (96 atoms): 516 s on 8 vCPUs (AMD EPYC 9755).", "PBEsol single points in our DFT code, with a search for lower electronic states (96 atoms): 118 s on 8 vCPUs (AMD EPYC 9755).", "the phases, bands and saddle relaxed again in LDA, in our DFT code, with steps from PET-MAD (96 atoms): 574 s on 8 vCPUs (AMD EPYC 9755).", "LDA single points in our DFT code, with a search for lower electronic states (96 atoms): 127 s on 8 vCPUs (AMD EPYC 9755).", "HSE06 single points in our DFT code, with a search for lower electronic states (96 atoms): 76 s on one H100.", "r²SCAN+rVV10 single points in our DFT code, with a search for lower electronic states and Berry phases (96 atoms): 932 s on 8 vCPUs (AMD EPYC 9755).", "r²SCAN single points in our DFT code, with a search for lower electronic states and Berry phases (96 atoms): 731 s on 8 vCPUs (AMD EPYC 9755).", "PBEsol single points in our DFT code, with a search for lower electronic states and Berry phases (96 atoms): 154 s on 8 vCPUs (AMD EPYC 9755).", "LDA single points in our DFT code, with a search for lower electronic states and Berry phases (96 atoms): 173 s on 8 vCPUs (AMD EPYC 9755)."]}